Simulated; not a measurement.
{"formula": "Cs2RbBi2Br9", "space_group": "P321", "property": "relaxed structure and formation energy", "method": {"name": "r²SCAN+rVV10", "program": "dft"}, "notes": ["A learned potential took the relaxation's first steps, and DFT finished it. No distortion of lower symmetry was looked for, except any that an order of spins or orbitals brings, so the crystal may be unstable against one.", "The values with spin–orbit coupling rest on a further run, with no atom moved. All the others leave it out. In our tests on four compounds of Pb, formation energies lay 0.12 eV per atom below measured enthalpies on average without the coupling, and 0.03 below with it.", "The hull is built from a list of measured and predicted phases of these elements, in the same method. Most of those were relaxed by a learned potential and then loosely by DFT, which in a few left the potential's cell as it was.", "Without spin–orbit coupling, which lowers free atoms of Tl, Pb, Bi and Po, the cohesive energy is too high.", "A label such as Br1 counts that element's sites, in the structure's order.", "The formation energy is relative to bcc Cs, bcc Rb, rhombohedral Bi and solid Br₂.", "Our list of phases has no other structure of this formula, so none was compared.", "Without spin–orbit coupling, the gap in r²SCAN+rVV10 of a compound of Pb, Bi or Po can be far wider than the real one, as it is in PbTe and Bi₂Te₃.", "With spin–orbit coupling a gap in r²SCAN+rVV10 is usually too narrow, so it needn't be nearer the real one than the gap without."], "structure": {"cell": {"a": 7.875, "c": 9.788}, "sites": [["Cs", "2d", "1/3", "2/3", 0.3369], ["Rb", "1a", 0, 0, 0], ["Bi", "2d", "1/3", "2/3", 0.8087], ["Br", "3e", 0.4526, 0, 0], ["Br", "6g", 0.1495, 0.8225, 0.6612]], "relaxed_in": "r²SCAN+rVV10", "before_relaxation": {"source": "a calculated one, made by putting other elements into a structure from the Materials Project or the Crystallography Open Database and relaxing it with the learned potential PET-OMat", "space_group": "P321", "cell": {"a": 8.18, "c": 10.129}, "sites": [["Cs", "2d", "1/3", "2/3", 0.3427], ["Rb", "1a", 0, 0, 0], ["Bi", "2d", "1/3", "2/3", 0.8205], ["Br", "3e", 0.4318, 0, 0], ["Br", "6g", 0.1381, 0.7957, 0.6716]]}}, "values": {"formation_energy_eV_per_atom": -1.398, "energy_above_hull_meV_per_atom": 10, "cohesive_energy_eV_per_atom": 2.88, "band_gap_eV": 2.85, "gap_is_direct": false, "least_direct_gap_eV": 2.88, "density_g_per_cm3": 4.7, "volume_Å3_per_atom": 37.55, "magnetic_order": "none", "formation_energy_with_spin_orbit_eV_per_atom": -1.347, "band_gap_with_spin_orbit_eV": 1.97, "least_direct_gap_with_spin_orbit_eV": 2.16, "dimensions_of_bonding": 3, "is_polar": false, "nearest_neighbours_Å": {"Bi–Br": 2.73, "Rb–Br": 3.56, "Cs–Br": 3.83}, "neighbours": {"Cs": "12 Br at 3.83 to 4.05 Å [CsBr₁₂ cuboctahedron]", "Rb": "9 Br (3 at 3.56 and 6 at 4.00 Å) [3 more Br at 4.31 Å]", "Bi": "6 Br (3 at 2.73 and 3 at 2.97 Å) [BiBr₆ octahedron, angles 84 to 95°]", "Br1": "2 Bi at 2.97 Å (166° apart), 1 Rb at 3.56 Å and 2 Cs at 4.02 Å", "Br2": "1 Bi at 2.73 Å, 3 Cs (1 at 3.83, 1 at 3.93 and 1 at 4.05 Å) and 1 Rb at 4.00 Å"}, "lowest_mixture_of_other_formulas": [{"formula": "Cs3Bi2Br9", "space_group": "P6_3/mmc", "share_of_atoms": 0.667, "formation_energy_eV_per_atom": -1.427, "structure_is_by_analogy": true}, {"formula": "Rb3Bi2Br9", "space_group": "P2_1/c", "share_of_atoms": 0.333, "formation_energy_eV_per_atom": -1.372, "structure_is_from": "the Materials Project"}], "energy_above_that_mixture_meV_per_atom": 10}, "notes_on_the_results": {"notes": ["Through its 6 Br, Bi shares corners with 3 Bi (Bi–Br–Bi 166°). That count leaves out Cs and Rb.", "The Cs₃Bi₂Br₉ in the mixture lies 4 meV per atom below a measured form, which is in space group P-3m1 (COD 2106376).", "No moments survive from a start with parallel spins.", "The band gap is indirect, from a point near k = (0.11, 0.11, 0) to Γ. At their nearest, the two edges' k-points lie 0.18 Å⁻¹ apart. The least direct gap lies at Γ. Here k is in the reciprocal axes of the conventional cell."], "on_the_method": {"known_error": "On compounds with a large volume per atom in our tests, it missed measured formation enthalpies by 0.06 eV per atom and volumes by 1.7% on average. Its competing phases and elements may have used any of our builds. Put on one zero, their energies agreed within 0.13 meV per atom in nine of ten, but about one magnetic run in fifty ended in another state."}}, "run_times": {"relaxation_and_ground_state": ["The learned potential PET-MAD, first guess at the structure, which DFT may not use (14 atoms): 21 s on 4 vCPUs (AMD EPYC).", "r²SCAN+rVV10 single point, 2 runs (14 atoms, 18 k-points): 7 s and 26 s (spin-polarised) on 4 vCPUs (Intel Xeon 6975P-C).", "r²SCAN+rVV10 relaxation, 2 runs (14 atoms): 26 s (18 k-points, 8 steps) and 33 s (100 k-points, 2 steps) on 4 vCPUs (Intel Xeon).", "r²SCAN+rVV10 single point with band energies, 2 runs (14 atoms, 18 k-points): 24 s (bands at 15 k-points) and 27 s (bands at 45 k-points) on 4 vCPUs (Intel Xeon).", "r²SCAN+rVV10+SOC single point with band energies (14 atoms, 18 k-points, bands at 11 k-points): 93 s on 4 vCPUs (Intel Xeon Platinum 8259CL).", "r²SCAN+rVV10+SOC single point with band energies (14 atoms, 18 k-points, with a search for the band edges over many further k-points): 4 s on one H100 GPU.", "Together these used 17 vCPU-minutes and 4 s of an H100."]}}